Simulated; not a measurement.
{"formula": "LaCu3Ge", "space_group": "Cmcm", "property": "plasma frequency and Fermi velocity", "method": {"name": "r²SCAN", "program": "The DFT code and BoltzTraP2 26.3.1", "known_error": "In our tests on 28 metals, its plasma frequencies missed the measured ones by 13% in the median and were mostly too high, most of all in the magnets Fe and FeSn, at 1.7 and 2.6 times the measured."}, "notes": ["BoltzTraP2 interpolated the bands from 1304 irreducible k-points. The sums over the Fermi surface are at 300 K, without spin–orbit coupling. The plasma frequency is Drude's, unscreened. All electrons are taken to have one mean free path λ, which isn't calculated. Correlations that make electrons heavier are left out."], "values": {"plasma_frequency_eV": 3.59, "rms_fermi_velocity_1e5_m_per_s": 4.64, "resistivity_times_mean_free_path_1e-16_ohm_m2": 19.0, "lowest_plasma_frequency_eV": 3.24, "highest_plasma_frequency_eV": 3.79, "resistivity_times_mean_free_path_along_best_axis_1e-16_ohm_m2": 17.1, "resistivity_times_mean_free_path_along_worst_axis_1e-16_ohm_m2": 23.2}, "structure": {"cell": {"a": 6.181, "b": 9.638, "c": 5.936}, "sites": [["La", "4c", 0, 0.2322, 0.25], ["Cu", "4c", 0, 0.9011, 0.25], ["Cu", "8e", 0.2847, 0, 0], ["Ge", "4c", 0, 0.649, 0.25]], "relaxed_in": "r²SCAN", "starting_structure": "a calculated one from the Alexandria database"}, "ground_state": {"method": "r²SCAN", "program": "dft", "energy_above_hull_meV_per_atom": 96, "magnetic_order": "none"}, "notes_on_the_results": {"notes": ["The plasma frequency is 3.79 eV along b, 3.70 along c and 3.24 along a, with a root mean square of 3.59. On their own k-mesh, these sums have 0.40 states per eV and atom at the Fermi level.", "The resistivity times λ is 17.1 × 10⁻¹⁶ Ω m² along b, 17.8 along c and 23.2 along a, with a harmonic mean of 19.0."]}, "run_times": {"this_property": ["r²SCAN single point with band energies, 8 runs (10 atoms, 240 k-points): from 9 s (bands at 84 k-points) to 26 s (bands at 652 k-points) on 16 vCPUs (AMD EPYC), summing to 2.8 min.", "BoltzTraP2, band interpolation and Boltzmann transport, 4 runs (10 atoms, 6 bands): from 4 s (84 irreducible k-points) to 9 s (1,304 irreducible k-points) on 4 vCPUs (AMD EPYC), summing to 23 s.", "Together these used 46 vCPU-minutes."]}}